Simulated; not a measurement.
{"capacitor": "A film of tetragonal (P4mm) PbTiO₃ (001), 17 cation planes thick, ending in TiO₂, at the polar bulk's lattice, between Ir-ended IrAl(001) electrodes", "model": "It's a periodic stack at 0 K, which starts as one domain with abrupt, coherent interfaces, though the search may move their outermost anions. One slab of the electrode joins the film's top to the next image's bottom, which shorts the capacitor. The cell's area is 15.0 Å², each plane has 1 of the film's cations, and the electrodes are strained onto it. All but three planes at each face of the film move sideways as one, so in its middle the octahedra can't tilt, nor the film polarise in its plane. Each electrode is centred on the fourfold axis of a simple perovskite's cell, and the stack is held to whatever symmetry it has.", "method": "Plane-wave PAW DFT in VASP 6.6.1 at 520 eV, with 6 irreducible k-points, Gaussian smearing of 0.15 eV and no spin. For each face the learned potential PET-MAD proposed structures, from the registries that keep a simple perovskite's fourfold axis, at one orientation of the electrode. The whole stack's atoms and its third cell vector were then relaxed in r²SCAN+rVV10, with PET-MAD proposing the steps. Every other method is a single point on that structure. A barrier is the distance from the Fermi level to the film's band edge, extrapolated to its outermost cations along the straight line of the electrostatic potential at its middle's atoms, whose slope is the field. In a polar (001) fluorite that line is fitted with a tail from each face, which falls to 31% a plane, so its field is the one that the middle would have without the faces' distortions. r²SCAN+rVV10's edges are those of a crystal that repeats the film's middle, on a Γ-centred mesh and without spin–orbit coupling. Each other method's edges are those, moved by its difference from r²SCAN+rVV10 in the bulk. r²SCAN+rVV10, PBEsol, LDA and RPBE, whose gaps are too small, are each self-consistent in the whole stack, as is TASK, whose gap is wider. The values with HSE06's edges keep r²SCAN+rVV10's potential and Fermi level in the stack. HSE06's shift of the bulk's edges is calculated with the PAW file Pb_d, and everything else with Pb_d_GW. The polarisation is the Berry phase of the crystal that repeats the middle, and the displacement field adds the electrons' response to the film's field, by PBEsol's optical permittivity. A layer's offset is null where it lacks a fifth or more of the bulk's anions. A contact is a pair within 1.2 times the sum of its covalent radii, and isn't a bond where anions lie between two metals.", "known_errors": "These ideal interfaces miss our marks against measured ones, which are rough, oxidised and full of defects. Our 52 barriers with HSE06's edges are a mean of 0.6 eV (28%) off, counting three that we couldn't calculate as wholly wrong, and their changes between electrodes 0.47 eV (94%), with 71% of signs right. In GaN the Fermi level always came out too near the valence band, by up to 1.2 eV. In our own tests, HSE06 in the whole stack differed from its edges alone by a mean of 0.15 eV, and by up to 0.7 (25%). An electrode twice as thick moved two stacks' barriers by up to 0.07 eV (3%), and Quantum ESPRESSO matched VASP's PBEsol barriers to a mean of 0.01 eV (under 1%). The barriers' changes on switching also miss our mark. Eight are a mean of 0.7 eV (130%) from measured ones, which is worse than guessing no change. SrRuO₃'s screening length on BaTiO₃ is 2.1 and 3.4 times two measured ones. An electrode twice as thick moved two stacks' changes by 0.05 eV (14 and 10%). Faces of nearly the same energy can have very different barriers, and the search can miss a lower one. Between HfO₂, Hf₀.₅Zr₀.₅O₂ and ZrO₂ on one electrode, beyond the usual shift between those films, 30% of the barriers differed by over 0.25 eV (14% of their mean), and the worst by 2.5 eV, which can reverse the change on switching. So such a difference may come from the face that was found, and not from the film or electrode.", "numerical_checks": "The relaxation took 12 DFT points, and left a largest force of 0.008 eV/Å. A single point with spin ended with no moment over 0.05 µB. A finer k-mesh moves PBEsol's barriers by up to 0.076 eV (4.5% of its gap), and the voltage across the film from -0.744 to -0.690 V (by 7%).", "doubts": ["The electrode is strained by up to 8.3%.", "Some of these results are doubtful; see the notes after them."], "the_film's_bulk": {"lattice": "stress-free", "atoms_in_its_cell": 5, "that_cell's_r²SCAN+rVV10_edges_A": [3.879, 3.879, 4.179], "angles_deg": [90.0, 90.0, 90.0], "gaps_eV": {"r²SCAN+rVV10": 2.04, "PBEsol": 1.7, "LDA": 1.64, "RPBE": 1.78, "TASK": 2.55, "HSE06": 2.94}, "the_polar_phase's_r²SCAN+rVV10_polarisation_across_the_film_uC_per_cm2": 91.8, "its_PBEsol_optical_permittivity": 6.77}, "the_electrodes": {"crystal": "CsCl-type IrAl", "face": "Ir-ended IrAl(001)", "r²SCAN+rVV10_bulk_a_b_c_A": [2.99, 2.99, 2.99], "principal_strains_to_fit_the_film_percent": [-8.3, -8.3], "atomic_planes": 7, "atoms_in_its_first_plane": {"Ir": 2}}, "on_switching": {"about": "The downward state is the upward one inverted. Each electrode keeps one registry in both polarities, but its bonding can change. The effective screening length is ε₀ times the barrier's change over the displacement field's, and is negative where that bonding outweighs the imperfect screening.", "either_electrode": {"electron_barrier_with_the_polarisation_pointing_away_less_towards_it_eV": {"the_methods_agree_in_sign": "yes", "PBEsol_on_a_finer_k-mesh": 0.69}}}, "polarised_upwards": {"outcome": "It stays polar, with 84% of the bulk's polarisation across its middle.", "between_the_outermost_cation_planes_A": 32.71, "barriers_at_the_bottom_and_top_eV": {"HSE06's edges on r²SCAN+rVV10's line-up": {"for_electrons": [1.17], "for_holes": [1.73]}, "r²SCAN+rVV10": {"for_electrons": [0.64, -0.24], "for_holes": [1.35, 2.24]}, "PBEsol": {"for_electrons": [0.5, -0.24], "for_holes": [1.15, 1.89]}, "LDA": {"for_electrons": [0.46, -0.24], "for_holes": [1.13, 1.83]}, "RPBE": {"for_electrons": [0.53, -0.24], "for_holes": [1.2, 1.97]}, "TASK": {"for_electrons": [0.8, -0.24], "for_holes": [1.7, 2.74]}, "PBEsol_on_a_finer_k-mesh": {"for_electrons": [0.53, -0.16], "for_holes": [1.12, 1.81]}}, "r²SCAN+rVV10_in_the_middle": {"upward_polarisation_of_its_structure_at_no_field_uC_per_cm2": 77.3, "upward_displacement_field_uC_per_cm2": 75.6, "strain_across_the_film_percent": -1.9}, "r²SCAN+rVV10_cation_planes_from_the_bottom": {"height_A": [0.0, 2.15, 4.1, 6.26, 8.2, 10.36, 12.3, 14.47, 16.4, 18.57, 20.5, 22.67, 24.6, 26.76, 28.69, 30.81, 32.71], "cations'_offset_above_their_layer's_anions_A": [0.25, 0.35, 0.29, 0.37, 0.28, 0.37, 0.28, 0.37, 0.28, 0.37, 0.28, 0.37, 0.28, 0.36, 0.28, 0.31, 0.3], "that_offset_in_the_bulk_A": [0.34, 0.47, 0.34, 0.47, 0.34, 0.47, 0.34, 0.47, 0.34, 0.47, 0.34, 0.47, 0.34, 0.47, 0.34, 0.47, 0.34], "states_at_the_Fermi_level_per_eV_and_cation": [0.17, 0.014, 0.0071, 0.0004, 0.00024, 1.1e-05, 1.7e-05, 1.2e-05, 0.00017, 9.5e-05, 0.0055, 0.00064, 0.062, 0.0027, 0.28, 0.042, 0.12], "cations'_mean_Bader_charge_e": [2.22, 1.44, 2.3, 1.43, 2.3, 1.43, 2.3, 1.43, 2.3, 1.43, 2.3, 1.43, 2.3, 1.43, 2.29, 1.43, 2.03]}, "r²SCAN+rVV10_interfaces": {"bottom": {"outermost_cations_to_the_electrode's_first_plane_A": 2.32, "that_plane's_buckling_A": 0.0, "outermost_non-metals'_heights_beyond_those_cations_A": {"O": [0.25, 0.25]}, "contacts_from_the_film_to_the_electrode": [{"pair": "O–Ir", "per_nm2": 13.3, "shortest_and_mean_A": [2.07, 2.07]}, {"pair": "Ti–Ir", "per_nm2": 26.6, "shortest_and_mean_A": [3.02, 3.02]}], "Bader_charge_of_the_electrode's_nearer_half_e_per_nm2": 1.96, "outermost_non-metals'_mean_Bader_charges_e": {"O": -1.13}, "search": "Of 4 structures relaxed on PET-MAD, no other was distinct and low enough to try in DFT."}, "top": {"outermost_cations_to_the_electrode's_first_plane_A": 1.88, "that_plane's_buckling_A": 0.0, "outermost_non-metals'_heights_beyond_those_cations_A": {"O": [-0.3, -0.3]}, "contacts_from_the_film_to_the_electrode": [{"pair": "O–Ir", "per_nm2": 13.3, "shortest_and_mean_A": [2.19, 2.19]}, {"pair": "Ti–Ir", "per_nm2": 26.6, "shortest_and_mean_A": [2.7, 2.7]}], "Bader_charge_of_the_electrode's_nearer_half_e_per_nm2": -1.01, "outermost_non-metals'_mean_Bader_charges_e": {"O": -1.18}, "search": "Of 4 structures relaxed on PET-MAD, no other was distinct and low enough to try in DFT."}}, "r²SCAN+rVV10_structure": {"formula": "Ti9O26Pb8Ir8Al6", "cell_A": [[3.879, 0.0, 0.0], [0.0, 3.879, 0.0], [0.0, 0.0, 46.812]], "atoms_x_y_z_A": "Ir 0.00 1.94 -5.52; Ir 1.94 0.00 -5.52; Al 1.94 1.94 -3.91; Al 0.00 0.00 -3.88; Ir 0.00 1.94 -2.32; Ir 1.94 0.00 -2.32; O 1.94 0.00 -0.25; O 0.00 1.94 -0.25; Ti 1.94 1.94 0.00; O 1.94 1.94 1.80; Pb 0.00 0.00 2.15; O 1.94 0.00 3.81; O 0.00 1.94 3.81; Ti 1.94 1.94 4.10; O 1.94 1.94 5.89; Pb 0.00 0.00 6.26; O 1.94 0.00 7.92; O 0.00 1.94 7.92; Ti 1.94 1.94 8.20; O 1.94 1.94 10.00; Pb 0.00 0.00 10.36; O 1.94 0.00 12.02; O 0.00 1.94 12.02; Ti 1.94 1.94 12.30; O 1.94 1.94 14.10; Pb 0.00 0.00 14.47; O 1.94 0.00 16.12; O 0.00 1.94 16.12; Ti 1.94 1.94 16.40; O 1.94 1.94 18.20; Pb 0.00 0.00 18.57; O 1.94 0.00 20.22; O 0.00 1.94 20.22; Ti 1.94 1.94 20.50; O 1.94 1.94 22.30; Pb 0.00 0.00 22.67; O 1.94 0.00 24.32; O 0.00 1.94 24.32; Ti 1.94 1.94 24.60; O 1.94 1.94 26.40; Pb 0.00 0.00 26.76; O 1.94 0.00 28.41; O 0.00 1.94 28.41; Ti 1.94 1.94 28.69; O 1.94 1.94 30.50; Pb 0.00 0.00 30.81; O 1.94 0.00 32.41; O 0.00 1.94 32.41; Ti 1.94 1.94 32.71; Ir 0.00 1.94 34.60; Ir 1.94 0.00 34.60; Al 0.00 0.00 36.17; Al 1.94 1.94 36.23; Ir 0.00 1.94 37.88; Ir 1.94 0.00 37.88; Al 1.94 1.94 39.58; Al 0.00 0.00 39.58"}}, "notes_on_the_results": {"doubts": ["In this stack, in r²SCAN+rVV10 a band edge at a face is past the Fermi level, so carriers have spilled into the film. "]}, "run_times": ["r²SCAN+rVV10 relaxation of the film's bulk crystal in VASP (5 atoms): 538 s on 32 vCPUs (AMD EPYC).", "r²SCAN+rVV10, PBEsol, LDA, RPBE, TASK band edges of the film's bulk crystal in VASP (5 atoms): 48 s on 32 vCPUs (AMD EPYC).", "r²SCAN+rVV10, HSE06 band edges of the film's bulk crystal in VASP (5 atoms): 689 s on 32 vCPUs (AMD EPYC).", "r²SCAN+rVV10 Berry phases and PBEsol optical permittivity of the film's bulk crystal in VASP (5 atoms): 880 s on 32 vCPUs (AMD EPYC).", "r²SCAN+rVV10 relaxation of an electrode's bulk crystal in VASP (2 atoms): 121 s on 16 vCPUs (AMD EPYC).", "search for an interface's structure with the learned potential PET-MAD, 2 runs (32 atoms): 40 to 41 s each on 8 vCPUs (AMD EPYC).", "first relaxation of a capacitor with the learned potential PET-MAD (57 atoms): 25 s on 8 vCPUs (Intel Xeon).", "r²SCAN+rVV10 relaxation of a capacitor in VASP, with steps from PET-MAD, 2 runs (57 atoms): 1,357 to 2,173 s each on 32 vCPUs (AMD EPYC, Intel Xeon).", "r²SCAN+rVV10 single point of a capacitor in VASP, with Bader charges by critic2, 2 runs (57 atoms): 282 to 351 s each on 32 vCPUs (AMD EPYC, Intel Xeon).", "PBEsol, LDA, RPBE single points of a capacitor in VASP (57 atoms): 417 s on 32 vCPUs (AMD EPYC).", "PBEsol single point of a capacitor in VASP (57 atoms): 385 s on 32 vCPUs (AMD EPYC).", "r²SCAN+rVV10 single point of a capacitor with spin in VASP (57 atoms): 597 s on 32 vCPUs (AMD EPYC).", "TASK single point of a capacitor in VASP (57 atoms): 298 s on 32 vCPUs (Intel Xeon).", "r²SCAN+rVV10 band edges and Berry phase of a crystal that repeats the film's middle in VASP (5 atoms): 136 s on 32 vCPUs (AMD EPYC)."]}